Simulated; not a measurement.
{"formula": "Na5LuMo4O16", "space_group": "I4_1/a", "property": "orbital make-up of the electronic states", "method": {"name": "r²SCAN, with Löwdin's projections of the states", "program": "our DFT code", "known_error": "In our tests on 61 crystals, our DFT code and VASP agreed within 0.05 eV on a centre and 1 point on a share nine times in ten, but another choice of orbitals often changes a share by 10 to 60% of itself, and typically moves a centre by 0.1 eV, or by 0.3 for an early metal's d and 0.7 for a metal's p."}, "notes": ["Our DFT code projects the states on free atoms' orbitals, made orthogonal by Löwdin's method, and our own script averages over energy, so counts and shares are approximate.", "A shell's centre is the mean energy of the middle 80% of its filled states, over all its element's atoms, and its marks are the means around their 10% and 90% points. Its count includes its share of the bonds, so a formally empty shell has one too.", "What a shell has below the lowest energy that is counted, as in the 2s bands of N, O and F, is left out, so its count can be short.", "Energies are from the valence-band top, and states are counted down to −12 eV. A shell may have gaps between its marks, so its centre is a mean and needn't be a level. Weight in a distant band can pull a mark far out, and the centre too.", "The shares of the highest filled and the lowest empty state are means over any states that are degenerate with them. Those within 0.3 eV can differ, since a flatter band nearby can outweigh that state.", "The rest of the states lies in shells that aren't named, such as most elements' outer s, or in no orbital, as between the atoms. Most metals' empty p shells aren't projected on, so their neighbours' counts and shares take in part of that weight.", "The d shell of Lu is wide enough to take in part of the neighbours' states, so its weight in the filled states can be too high.", "r²SCAN puts Lu's filled 4f levels too high, so their centre is too shallow.", "These states are calculated without spin–orbit coupling, which would split Lu 4f.", "The remaining notes are on the crystal's structure and ground state.", "In a wide-gap oxide of Ti, V, Nb, Ta, Mo or W, the gap in r²SCAN is typically 0 to 15% below the measured edge of absorption, by our tests."], "values": {"filled_shells": {"Lu 5d": {"electrons_per_atom": 1.1, "centre_eV": -2.88, "lower_mark_eV": -4.3, "upper_mark_eV": -0.9}, "Lu 4f": {"electrons_per_atom": 14.0, "centre_eV": -1.58, "lower_mark_eV": -2.0, "upper_mark_eV": -1.1}, "Mo 4d": {"electrons_per_atom": 3.4, "centre_eV": -3.65, "lower_mark_eV": -4.4, "upper_mark_eV": -2.7}, "O 2p": {"electrons_per_atom": 4.8, "centre_eV": -1.9, "lower_mark_eV": -4.0, "upper_mark_eV": -0.4}}, "shares_within_0.3_eV_of_the_valence_band_top_percent": {"O 2p": 96, "Lu 4f": 1, "Mo 4d": 1, "the rest": 2}, "shares_within_0.3_eV_of_the_conduction_band_bottom_percent": {"Mo 4d": 56, "O 2p": 33, "Lu 5d": 2, "the rest": 8}, "shares_of_the_highest_filled_state_percent": {"O 2p": 97, "Lu 4f": 1, "the rest": 2}, "shares_of_the_lowest_empty_state_percent": {"Mo 4d": 56, "O 2p": 29, "Lu 5d": 2, "the rest": 13}}, "structure": {"origin_choice": 2, "cell": {"a": 11.32, "c": 11.279}, "sites": [["Na", "4a", 0, 0.25, 0.125], ["Na", "16f", 0.1196, 0.0454, 0.8445], ["Lu", "4b", 0, 0.25, 0.625], ["Mo", "16f", 0.0924, 0.0676, 0.3646], ["O", "16f", 0.0311, 0.3976, 0.2756], ["O", "16f", 0.061, 0.3619, 0.7867], ["O", "16f", 0.0812, 0.4271, 0.5605], ["O", "16f", 0.1803, 0.4655, 0.9785]], "relaxed_in": "r²SCAN", "starting_structure": "a measured one from the Crystallography Open Database"}, "ground_state": {"method": "r²SCAN", "program": "our DFT code", "energy_above_hull_meV_per_atom": 0, "magnetic_order": "none"}, "run_times": {"this_property": ["Our DFT code, r²SCAN single point with density of states (52 atoms, 4×4×4 k-mesh, 7×7×7 k-mesh for the density of states): 1.9 min on 16 vCPUs (AMD EPYC)."]}}